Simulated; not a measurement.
{"formula": "FeSi2", "space_group": "Cmce", "property": "point defect", "of": {"defect": "Ge on Si's site", "site": ["Si", "16g", 0.1282, 0.2265, 0.4506]}, "method": {"name": "HSE06 supercell at one k-point, with the atoms relaxed from where r²SCAN left them after a search in PBEsol, and corrected for its size, with r²SCAN's changes of energy in a larger supercell of 144 atoms", "program": "VASP 6.6.1, with our DFT code for the band gap and the permittivities, and pydefect 0.10.1 for the correction", "known_error": "This sort of defect wasn't checked systematically, but donors' levels deeper than 0.1 eV were 0.3 eV from measured ones on average, and anion vacancies' 0.5 eV; those tests had no larger supercell and no relaxation in the hybrid."}, "notes": ["An electron that might trap itself beside it wasn't sought. Only the nearest neighbours are listed, so longer bonds may be left out. An element's sites are numbered in the order in which the structure lists them.", "HSE06 may make the gap of a non-magnetic compound of Fe far too wide, as it does pyrite's by over 1 eV, so levels may lie nearer one edge or both than is given.", "The remaining notes are on the crystal's structure and ground state.", "In an intermetallic compound, boride, carbide or silicide of a transition metal, the gap in r²SCAN can be too wide as well as too narrow."], "caution": "Some of these results are doubtful; see the notes after them.", "structure": {"cell": {"a": 9.815, "b": 7.704, "c": 7.755}, "sites": [["Fe", "8d", 0.2168, 0, 0], ["Fe", "8f", 0, 0.1932, 0.1878], ["Si", "16g", 0.1267, 0.0444, 0.727], ["Si", "16g", 0.1282, 0.2265, 0.4506]], "relaxed_in": "r²SCAN", "starting_structure": "a measured one from the Crystallography Open Database"}, "values": {"host_band_gap_eV": 1.62}, "ground_state": {"method": "r²SCAN", "program": "our DFT code", "energy_above_hull_meV_per_atom": 0, "magnetic_order": "none"}, "notes_on_the_results": {"notes": ["Charges from +2 to −2 were calculated, in a supercell of 72 atoms whose images lie 9.8 Å apart. There, at one mean-value k-point, away from Γ, VASP relaxed 54 defect structures with PBEsol, and then, with r²SCAN, the best at each charge that the defect held. A relaxation stops, often at its first step in the second functional, once it is predicted to gain under 4 meV more in the first or 8 meV in the second, and that gain is counted. One that runs out of steps may have up to 50 meV left. The size correction (after Kumagai and Oba) uses a static permittivity of 38 to 40 by axis. Each of two sites of Si had its own search through the charges. The numbers here are for the site Si2, on which the defect costs least in r²SCAN, to within 0.1 eV, in mid-gap.", "VASP then relaxed the perfect cell and two of the defect's structures in HSE06, on the same lattice. The perfect cell's atoms moved by up to 0.02 Å, which gained 0.04 eV, and the defect's structures were given the same moves beforehand. The valence-band top is the perfect cell's highest level, moved by r²SCAN's step from its k-point to the true top. The gap of 1.62 eV is HSE06's by our DFT code on r²SCAN's structure, plus the 0.02 eV by which relaxing widened it at the cell's k-point.", "With r²SCAN, VASP also relaxed the states that are stable or nearly so in a larger supercell, of 144 atoms whose images lie 12.5 Å apart, and corrected them likewise. That changed their energies by 0.00 eV at 0 and −0.03 eV at −1. HSE06 wasn't run in that cell, and its energies at those charges are given the same changes.", "As the Fermi level rises through the gap, the defect's charge seems to go from 0 to −1. (0/−1) isn't settled, and came out 1.09 eV above the valence-band top and 0.52 eV below the conduction-band bottom. No positive state was found to be stable in the gap.", "Counting from the valence-band top, the study from r²SCAN's energies, in HSE06's gap of 1.60 eV on r²SCAN's structure, has no level in the gap.", "At a charge of 0, it has 4 Fe at 2.34 to 2.44 Å and 5 Si at 2.50 to 2.62 Å, where Si had 4 Fe at 2.30 to 2.42 Å and 5 Si at 2.47 to 2.57 Å. At a charge of −1, with one unpaired electron, it has 4 Fe at 2.35 to 2.45 Å and 5 Si at 2.50 to 2.61 Å, where Si had 4 Fe at 2.30 to 2.42 Å and 5 Si at 2.47 to 2.57 Å.", "The defect's own relaxation in HSE06 gained 0.00 eV at 0 and 0.02 eV at −1.", "The following capture's numbers are only for information, and aren't settled, since its level isn't. At a charge of −1 the defect can capture a hole from the valence-band top, which frees 1.09 eV. The atoms then move, by 1.0 amu^½ Å in mass-weighted distance, and give 0.15 eV to phonons, so the emission peaks at 0.94 eV. Of that relaxation, 0.04 eV is the correction for the cell's size, mostly for the ions' polarisation beyond it. The motion and its forces are only those within the cell. By the forces that set off that motion, the phonons' mean energy is 39 meV, and so the Huang–Rhys factor is 3.8. That makes the band 0.18 eV wide at half its height in the cold, and 0.22 eV at 300 K. The two states' parabolas cross 1.5 eV up, which is the classical barrier to capture without light. Any error in HSE06's gap passes into these energies.", "At a charge of −1 the host's own atoms have taken moments in the hybrid, which the runs without spin lack. That can make it far too stable, so these levels and energies can't be trusted.", "The levels on the other site are only for information, and are from r²SCAN's energies in the first supercell, counted from HSE06's valence-band top. On Si1 it costs 0.08 eV more in mid-gap, and has no level in the gap."]}, "run_times": {"this_property": ["Our DFT code, r²SCAN single point (24 atoms, 36 k-points): 13 s on 4 vCPUs (AMD EPYC).", "Our DFT code, HSE06 single point with band energies (24 atoms, 64 k-points, bands at 4 k-points): 3.9 min on 16 vCPUs (AMD EPYC).", "Our DFT code, r²SCAN single point with band energies (24 atoms, 64 k-points, bands at 4 k-points): 18 s on 4 vCPUs (AMD EPYC).", "Our DFT code, r²SCAN DFPT Γ-point phonons, permittivity and Born charges with their ground state (24 atoms, 72 k-points, further k-points of its own for the field's response): 91 s on 16 vCPUs (AMD EPYC).", "pydefect, finite-size charge corrections, 52 runs: 2 to 4 s each on 4 vCPUs, summing to 2.0 min.", "Its runs, timed or not, include those on the perfect crystal, and the semilocal search for the defect's structures."]}}